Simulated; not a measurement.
{"formula": "Ca2PoF2", "space_group": "I4/mmm", "property": "refractive index and optical absorption", "method": {"name": "r²SCAN by independent particles, moved to HSE06's gap, without excitons, local fields, phonons or spin–orbit coupling", "program": "dft", "known_error": "In our tests on 54 crystals with direct gaps over 1.2 eV, it missed the refractive index measured below the gap by 3% on average, while Abbe numbers were about a quarter too high, and absorption near the edge was often only half the measured."}, "notes": ["If p, d or f levels of Po form a band edge, spin–orbit coupling mixes them, which can shrink the spread between polarisations.", "The onsets share the error of HSE06's gap. We have no test against measurement on compounds of Po or At, and in our tests on 56 of Tl, Pb or Bi, HSE06 without spin–orbit coupling missed the measured gap by 0.5 eV on average, and was usually too wide.", "Coordinates of k are in the reciprocal axes of the conventional cell.", "The remaining notes are on the crystal's structure and ground state.", "Nearly all the compounds of Po from which the hull is built are copies of like elements' compounds, so a missing competing phase is likelier than usual.", "Without spin–orbit coupling, the gap in r²SCAN of a compound of Pb, Bi or Po can be far wider than the real one, as it is in PbTe and Bi₂Te₃.", "With spin–orbit coupling a gap in r²SCAN is usually too narrow, so it needn't be nearer the real one than the gap without."], "caution": "Some of these results are doubtful; see the notes after them.", "values": {"refractive_index_at_long_wavelengths": 2.32, "electronic_permittivity": 5.39, "refractive_index_at_589_nm": 2.52, "refractive_index_at_589_nm_by_polarisation": {"across c": 2.66, "along c": 2.23}, "birefringence_at_long_wavelengths": 0.282, "birefringence_at_589_nm": 0.431, "abbe_number": null, "onset_of_direct_absorption_at_1_per_μm_eV": 2.81, "onset_above_band_gap_eV": 0.98, "onset_of_direct_absorption_at_10_per_μm_eV": 3.07, "direct_absorption_at_589_nm_per_μm": 0, "efficiency_of_an_ideal_solar_cell_0.5_μm_thick_by_direct_absorption_percent": 4.1}, "structure": {"cell": {"a": 4.02, "c": 12.569}, "sites": [["Ca", "4e", 0, 0, 0.3479], ["Po", "2a", 0, 0, 0], ["F", "4d", 0, 0.5, 0.25]], "relaxed_in": "r²SCAN", "starting_structure": "a guess, made by putting other elements into another crystal's structure, with its cell estimated from like compounds, by learned potentials and a fit to DFT's volumes"}, "ground_state": {"method": "r²SCAN", "program": "dft", "energy_above_hull_meV_per_atom": 41, "magnetic_order": "none"}, "notes_on_the_results": {"notes": ["Every transition is moved up by 0.31 eV, which makes the least direct gap 2.80 eV, as in HSE06. The band gap in HSE06 is 1.83 eV, and without phonons nothing is absorbed between the two.", "The transition across r²SCAN's least direct gap, at the zone-boundary point k = (0, 0, 1), is allowed: its Kane energy 2|p|²/m is 5.60 eV, as a mean over polarisations (8.4 across c and 0.00 along c). That is summed over the 2 transitions within about 0.03 eV of the lowest.", "Some polarisation reaches 1 per μm at 2.80 eV, and at 3.73 eV all of them do, a spread of 0.93 eV. By axis, it is first reached at 2.80 eV across c and 3.73 eV along c.", "Up to 10 eV, the mean ε₂, smoothed by 0.1 eV, has peaks of 6.9 at 4.0 eV, 12 at 5.5 eV and 2.4 at 8.4 eV.", "The mean index rises by 0.2102 from 656 to 486 nm, for an Abbe number of 7.2, which doesn't count, since with phonons the crystal would absorb some of that light across its indirect gap.", "Sunlight (AM1.5G) offers 18.8 mA/cm² above the band gap of 1.83 eV, of which a film 500 nm thick on a mirror, with no reflection at its front, absorbs 3.0 by direct transitions. With only the radiative loss of a perfect absorber with that gap, a film's efficiency would be 4.1%. With so indirect a gap a real film also absorbs with a phonon's help, as silicon does, and could be far more efficient.", "Spin–orbit coupling, which is left out, narrows the least direct gap by 0.72 eV, and may move the onsets by as much. The absorption at 589 nm could then be much stronger. A solar cell's efficiency could be far from this one."]}, "run_times": {"this_property": ["HSE06 single point with band energies (5 atoms, 147 k-points, bands at 4 k-points): 31 s on 16 vCPUs (AMD EPYC).", "r²SCAN single point with independent-particle optics, 2 runs (5 atoms, 147 k-points): 8 s (1 k-point for the optics, 19 empty bands) and 57 s (31 empty bands, k·p interpolation between the k-points) on 4 vCPUs (Intel Xeon).", "Together these used 13 vCPU-minutes."]}}